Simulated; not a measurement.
{"formula": "Ag3AsO4", "space_group": "R3c", "property": "piezoelectric response", "method": {"name": "r²SCAN, from the Berry phases and stresses of strained cells, the Born charges and the vibrations at Γ, at 0 K", "program": "dft", "known_error": "In our tests of r²SCAN on three crystals like wurtzite, d₃₃ was 2 to 20% from the measured one, and a soft crystal's coefficients, or those whose electrons' and atoms' parts largely cancel, can be much further off."}, "notes": ["The coefficients are the independent ones of one domain, in Voigt's notation, with x along a and y in the plane of a and b. e is for a held strain, and d for a free crystal. Both change sign in the inverted crystal.", "The remaining notes are on the crystal's structure and ground state.", "r²SCAN puts Cu's and Ag's filled d levels too high, so such a compound's gap is typically 0.8 to 1.5 eV too narrow, and can close."], "caution": "The crystal's structure or ground state is in some doubt; see the notes after the results.", "structure": {"cell": {"a": 8.695, "c": 10.609}, "sites": [["Ag", "18b", 0.0305, 0.2667, 0], ["As", "6a", 0, 0, 0.237], ["O", "6a", 0, 0, 0.396], ["O", "18b", 0.2123, 0.0951, 0.1814]], "relaxed_in": "r²SCAN", "starting_structure": "a calculated one from the Alexandria database"}, "values": {"largest_longitudinal_e_C_per_m2": 0.28, "largest_longitudinal_d_pC_per_N": 14.2, "largest_shear_d_pC_per_N": 26.6, "size_of_hydrostatic_d_pC_per_N": 0.1, "largest_longitudinal_g_mV_m_per_N": 82.1, "largest_thickness_coupling_k2_percent": 0.5, "largest_shear_thickness_coupling_k2_percent": 4.0, "largest_clamped_film_e31f_C_per_m2": 0.49, "largest_harvesting_figure_GPa": 1.4, "e_C_per_m2": {"e15": -0.07, "e22": -0.27, "e31": -0.02, "e33": 0.15}, "d_pC_per_N": {"d15": -8.8, "d22": -12.5, "d31": -3.8, "d33": 7.7}, "elastic_constants_GPa": {"C11": 90.1, "C12": 66.3, "C13": 74.9, "C33": 92.9, "C44": 17.1, "C14": 3.3}}, "ground_state": {"method": "r²SCAN", "program": "dft", "energy_above_hull_meV_per_atom": 7, "magnetic_order": "none"}, "notes_on_the_results": {"notes": ["The longitudinal e is largest in size along (x, y, z) = (0.00, 0.99, 0.17), at −0.28 C/m². Of that, +0.35 comes from the electrons with the atoms held, and −0.63 from the atoms' shifts, to which the vibration at 745 cm⁻¹ (81% O and 19% As, by kinetic energy) gives −0.40.", "A plate's most nearly longitudinal thickness vibration has a coupling k² of up to 0.5%, with the plate's normal along (x, y, z) = (0.00, 0.98, 0.18). Along it, the static permittivity with the cell held is 19.1, and the stiffness against stretching is 89 GPa. A shear thickness vibration's k² is up to 4.0%, with the normal along a. Its motion is along (x, y, z) = (0.00, 0.90, −0.44), with an e of 0.27 C/m² in size and a stiffness at zero field of 10.3 GPa. The static permittivity along that normal is 19.3.", "In a film that its substrate holds in the plane, the transverse coefficient e₃₁,f, which is the charge on its faces for a stretch in the plane, is up to 0.49 C/m² in size, with the film's normal along (x, y, z) = (0.00, 1.00, 0.00). With that normal, e₃₁,f is +0.49 C/m² for a stretch along (x, y, z) = (1.00, 0.00, 0.00), against +0.24 for one across that. Of the +0.49, −0.53 comes from the electrons with the atoms held, and +1.02 from the atoms' shifts, to which the vibration at 745 cm⁻¹ (81% O and 19% As, by kinetic energy) gives +0.66. The harvesting figure e₃₁,f²/ε is up to 1.4 GPa, with the normal along (x, y, z) = (0.00, 1.00, 0.01), where the film's relative permittivity is 19.5.", "In size, the largest longitudinal d is 14.2 pC/N, along (x, y, z) = (0.00, 0.97, 0.25). The largest voltage coefficient g of a plate with electrodes on its faces, which is d over the free crystal's permittivity, both along its normal, is 82.1 mV m/N, along (x, y, z) = (0.00, 0.95, 0.30). The largest shear coefficient of any cut is 26.6 pC/N in size, with the field along a, and the shear in a plane that contains the field. The hydrostatic coefficient, which is the polarisation that an equal pressure on all sides gives, is 0.1 pC/N in size. For a field along the polar axis, in whichever sense gives the larger result, the least of the three principal strain coefficients is −3.8 pC/N.", "The remaining notes are on the crystal's structure and ground state.", "The crystal lies 7 meV per atom above another structure of this formula, one built by analogy with a form of Ag₃VO₄, in space group C2/c."]}, "run_times": {"this_property": ["r²SCAN DFPT Γ-point phonons, permittivity and Born charges with their ground state (16 atoms, 196 k-points, 500-point k-mesh for the density and further k-points of its own for the field's response): 8.8 min on 16 vCPUs (Intel Xeon).", "r²SCAN DFPT Γ-point phonons with their ground state (16 atoms, 686 k-points): 4.4 min on 16 vCPUs (Intel Xeon).", "r²SCAN single point with Berry-phase polarisation, 5 runs (16 atoms, 8×8×8 k-mesh): 32 to 60 s each on 16 vCPUs (Intel Xeon), summing to 4.3 min.", "Together these used 4.7 vCPU-hours."]}}